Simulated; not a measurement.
{"formula": "Sc3PdPt2In3", "space_group": "P-62m", "property": "surface energy and work function", "of": {"face": "(1 1 -2 1)", "terminations": ["half a plane of Pd, with 2 Pt at 1.28 Å beneath it as cut", "half a plane of Pd, with In at 0.11 Å beneath it as cut"]}, "method": {"name": "r²SCAN on a slab", "program": "dft", "known_error": "In our r²SCAN tests, work functions were 0.2 eV too low on average and up to 0.7 (37 faces of 16 crystals), and five elements' mean surface energies within 21% of measurement; compounds' are untested."}, "notes": ["The surface stress is rough: in our test on one face of a metal, it went from 0.8 to 1.9 N/m with the mesh and the thickness.", "The cut leaves half of one plane on each side, and a face that ends in a whole plane can have very different values.", "The cut breaks 13.3 Sc–In (3.02 to 3.21 Å), 8.8 Sc–Pt (2.89 Å), 5.9 Pd–In (2.69 Å), 4.4 Sc–Sc (3.45 Å), 2.9 Pt–In (2.80 Å), 2.9 Pt–Pt (3.45 Å) and 2.2 Sc–Pd (3.07 Å) bonds per nm², for the two new faces together.", "The slab's two sides differ, so its energy and stress are their means, and any pair of numbers is in the order of the terminations.", "The slab is bare and stoichiometric. A learned potential (PET-OMat) chose its cut and starting positions, from which r²SCAN relaxed it, with its middle held. A reconstruction may have been missed, and no other thickness was tried.", "The values leave out spin–orbit coupling."], "caution": "Some of these results are doubtful; see the notes after them.", "values": {"mean_surface_energy_J_per_m2": 1.31, "work_function_eV": [3.97, 4.14], "mean_tensile_surface_stress_averaged_over_directions_N_per_m": 1.3, "outer_atoms_move_out_from_slab_middle_A": [{"Pd": -0.08}, {"Pd": -0.09}]}, "structure": {"cell": {"a": 7.616, "c": 3.453}, "sites": [["Sc", "3f", 0.403, 0, 0], ["Pd", "1a", 0, 0, 0], ["Pt", "2d", "1/3", "2/3", 0.5], ["In", "3g", 0.7285, 0, 0.5]], "relaxed_in": "r²SCAN", "starting_structure": "a calculated one from the Open Quantum Materials Database", "slab": {"atoms": 90, "thickness_A": 12.8, "surface_cell": {"a": 8.36, "b": 16.72, "gamma": 75.9}}}, "ground_state": {"method": "r²SCAN", "program": "dft", "energy_above_hull_meV_per_atom": 0, "magnetic_order": "none"}, "notes_on_the_results": {"notes": ["Relaxing moves Pd atoms by up to 1.1 Å, so the values are of a face that has rearranged, and may no longer end as it was cut.", "Another cut of this face gives 1.24 J/m², as the mean of its two sides."]}, "run_times": {"this_property": ["The learned potential PET-OMat, first guess at the structure, which DFT may not use (9 atoms): 11 s on 4 vCPUs (AMD EPYC).", "The learned potential PET-OMat, screening and relaxations of candidate slabs, 3 runs (at most 112 atoms): from 48 s (1 face) to 5.1 min (10 faces) on 16 vCPUs (AMD EPYC), summing to 7.0 min.", "r²SCAN relaxation in a fixed cell, 6 runs (cell with vacuum): from 48 s (18 atoms, 55 k-points, 5 steps) to 6.8 min (90 atoms, 15 k-points, 5 steps) on 16 vCPUs (Intel Xeon), summing to 16 min.", "r²SCAN single point, 8 runs: from 84 s (27 atoms, 80 k-points, cell with vacuum) to 4.2 min (90 atoms, 28 k-points, cell with vacuum) on 16 vCPUs, summing to 21 min.", "r²SCAN single point, 3 runs (9 atoms): from 2.1 min (1,280 k-points) to 2.4 min (1,274 k-points) on 4 vCPUs (Intel Xeon), summing to 6.7 min.", "Together these used 12 vCPU-hours.", "These runs were for 6 cuts of its faces together."]}}